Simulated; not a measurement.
{"formula": "Mn3Co5", "space_group": "Cmmm", "property": "electric field gradients and quadrupole couplings", "method": {"name": "r²SCAN", "program": "dft", "known_error": "In our tests on 74 crystals, none a known magnet or with a U, 83 quadrupole couplings lay typically 10% from the measured ones, but small ones can be far off, and in four salts with nearly degenerate d orbitals Fe's Mössbauer splittings were mostly 1.6 to 3 times too large."}, "notes": ["The gradients are for atoms at rest. Vzz is the tensor's principal value of largest size. A coupling is the size of eQVzz/h, for the isotope's tabulated quadrupole moment Q (Stone, IAEA, INDC(NDS)-0833, 2021). A site's number counts its element's sites in the structure's order.", "The gradients are those of the magnetic state, whose order, uneven filling of the orbitals or slight distortion can give a site a gradient or an asymmetry that the structure's symmetry forbids. Where it makes a site's atoms differ, the largest is given. An NQR line leaves out the hyperfine field of that order, which would split it.", "The remaining notes are on the crystal's structure and ground state.", "r²SCAN puts the magnetic metals Cr, Fe and Co too low in energy beside many of their compounds, so one that has been made can seem unstable, most of all where that element is among its competing phases.", "r²SCAN can give a metal moments that are too large, or that the real one lacks, and can choose the wrong order.", "r²SCAN's large moments on Mn made several metals' volumes over 5% too large in our tests."], "caution": "Some of these results are doubtful; see the notes after them.", "structure": {"cell": {"a": 5.707, "b": 8.064, "c": 4.033}, "sites": [["Mn", "2a", 0, 0, 0], ["Mn", "4j", 0, 0.2455, 0.5], ["Co", "2b", 0.5, 0, 0], ["Co", "4e", 0.25, 0.25, 0], ["Co", "4h", 0.2601, 0, 0.5]], "relaxed_in": "r²SCAN", "starting_structure": "a calculated one from the Alexandria database"}, "values": {"sites": {"Mn1": {"Vzz_1e21_V_per_m2": 1.19, "asymmetry": 0.0, "isotope": "55Mn", "quadrupole_coupling_size_MHz": 9.46, "highest_NQR_line_MHz": 2.84}, "Mn2": {"Vzz_1e21_V_per_m2": -0.29, "asymmetry": 0.51, "isotope": "55Mn", "quadrupole_coupling_size_MHz": 2.3, "highest_NQR_line_MHz": 0.658}, "Co1": {"Vzz_1e21_V_per_m2": -0.47, "asymmetry": 0.2, "Vzz_axis": "along c", "isotope": "59Co", "quadrupole_coupling_size_MHz": 4.81, "highest_NQR_line_MHz": 1.03}, "Co2": {"Vzz_1e21_V_per_m2": 2.62, "asymmetry": 0.04, "Vzz_axis": "towards a neighbouring Co", "isotope": "59Co", "quadrupole_coupling_size_MHz": 26.6, "highest_NQR_line_MHz": 5.7}, "Co3": {"Vzz_1e21_V_per_m2": 1.28, "asymmetry": 0.88, "Vzz_axis": "along c", "isotope": "59Co", "quadrupole_coupling_size_MHz": 13.0, "highest_NQR_line_MHz": 2.56}}}, "ground_state": {"method": "r²SCAN", "program": "dft", "energy_above_hull_meV_per_atom": 18, "magnetic_order": "ferromagnetic"}, "notes_on_the_results": {"notes": ["By Löwdin's projections, Co1's d orbitals hold 7.63 electrons, and dxy + dx²−y² − (dxz + dyz)/2 − dz² is 0.00, with z along the axis of Vzz; Co2's d orbitals hold 7.82 electrons, and dxy + dx²−y² − (dxz + dyz)/2 − dz² is +0.11, with z along the axis of Vzz; Co3's d orbitals hold 7.82 electrons, and dxy + dx²−y² − (dxz + dyz)/2 − dz² is +0.07, with z along the axis of Vzz. These counts move charge from anions to cations, so they compare only between sites with like neighbours, and to about 0.03 electron. A positive imbalance makes Vzz more positive, but uneven p orbitals, which aren't counted, often outweigh it.", "At Mn1 and Mn2, a coarser mesh of k-points may change the gradient by up to a quarter, or by 0.04 × 10²¹ V/m² where it is small.", "Where the asymmetry is near 1, Vzz's sign and axis say little."]}, "run_times": {"this_property": ["r²SCAN single point with electric field gradients, 2 runs (8 atoms, spin-polarised): 68 s (1,936 k-points) and 2.0 min (4,000 k-points) on 16 vCPUs (AMD EPYC).", "r²SCAN single point (8 atoms, 864 k-points, spin-polarised): 37 s on 16 vCPUs (AMD EPYC).", "Together these used 59 vCPU-minutes."]}}